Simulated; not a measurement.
{"formula": "CsMnPO3F3", "space_group": "C222_1", "property": "magnetic ordering temperature, exchange couplings and magnons", "method": {"name": "r²SCAN+U (U = 1.7 eV on Mn) fit to collinear orders' energies, with a classical Monte Carlo", "program": "The DFT code and UppASD 6.0.2", "known_error": "On oxides and fluorides with a U it was mostly too low, and came within a quarter of the measured ordering temperature for 7 of 9 in our first test but only 1 of 11 in a second, where it gave 0.1 to 2 times the measured one, and it was far too high for a ferromagnetic iodide."}, "notes": ["The couplings are from the energies of collinear orders, with the relaxed crystal held. 12 runs were made, in cells of up to 72 atoms. The k-meshes have 8 to 16 points.", "The magnons are from linear spin-wave theory without anisotropy.", "The Curie–Weiss temperature is much rougher than an ordering temperature, and can have the wrong sign where couplings compete.", "A coupling's neighbours are the number of such pairs that an atom of its first site has, on average.", "With the same couplings, quantum spins S would have mean-field and Curie–Weiss temperatures (S + 1)/S times as large as these classical ones.", "With a U the couplings and magnons may still be too strong. Classical spins order too low, which can hide that in the temperature.", "The remaining notes are on the crystal's structure and ground state.", "A real form can lie above another if it is made at high pressure or temperature. DFT can also misrank two forms, as r²SCAN puts rutile above anatase, and hcp Co above bcc.", "In our tests on oxides, the gap in r²SCAN with a U missed measured ones by 0.5 eV on average, and was about as often too wide as too narrow.", "r²SCAN+U can choose the wrong magnetic order, or give one to a crystal that really has none."], "caution": "The crystal's structure or ground state is in some doubt; see the notes after the results.", "values": {"neel_temperature_K": 14, "mean_field_temperature_K": 30, "curie_weiss_temperature_K": 22, "model_keeps_the_order": true, "magnon_bandwidth_meV": 7.2, "fastest_magnon_speed_km_per_s": 0.55, "slowest_magnon_speed_km_per_s": 0.36, "mean_spins_with_what_they_induce_μB": {"Mn": 4.0}, "chief_couplings": [{"pair": "Mn–Mn", "distance_Å": 3.59, "neighbours": 1, "spins": "opposed", "J_meV": -0.81}, {"pair": "Mn–Mn", "distance_Å": 3.96, "neighbours": 1, "spins": "parallel", "J_meV": 4.79}, {"pair": "Mn–Mn", "distance_Å": 6.11, "neighbours": 2, "spins": "parallel", "J_meV": 0.97}, {"pair": "Mn–Mn", "distance_Å": 6.18, "neighbours": 2, "spins": "opposed", "J_meV": -0.16}, {"pair": "Mn–Mn", "distance_Å": 6.41, "neighbours": 2, "spins": "opposed", "J_meV": 0.06}]}, "structure": {"cell": {"a": 9.795, "b": 11.626, "c": 10.031}, "sites": [["Cs", "4a", 0.2324, 0, 0], ["Cs", "4b", 0, 0.7227, 0.25], ["Mn", "8c", 0.1284, 0.3667, 0.1225], ["P", "8c", 0.1333, 0.2142, 0.3905], ["O", "8c", 0.0348, 0.3027, 0.4508], ["O", "8c", 0.1525, 0.2254, 0.2415], ["O", "8c", 0.2362, 0.2853, 0.9691], ["F", "4a", 0.6016, 0, 0], ["F", "4b", 0, 0.452, 0.25], ["F", "8c", 0.0618, 0.096, 0.4142], ["F", "8c", 0.2238, 0.0713, 0.7009]], "relaxed_in": "r²SCAN+U (U = 1.7 eV on Mn)", "starting_structure": "a measured one from the Crystallography Open Database"}, "ground_state": {"method": "r²SCAN+U", "program": "dft", "energy_above_hull_meV_per_atom": 7, "magnetic_order": "antiferromagnetic"}, "notes_on_the_results": {"notes": ["They are fitted to E = −Σ J e·e over pairs of unit vectors, so a positive J favours parallel spins. There are 6 couplings, out to 6.8 Å, which take in those of longer bonds. Of the couplings, 1 is too small to tell from none, and taken as none. The fit misses the energies by 0.05 meV per spin, where those energies span 7.5 meV per spin.", "All of one atom's couplings add up to: Mn +7.72 meV. In such a sum each counts as positive where it favours this order. In the model, parallel spins lie 1.00 meV per spin above this order, with the structure held.", "In the model this order is stable against every small turn, so no spiral, canting or other order lies lower.", "The remaining notes are on the crystal's structure and ground state.", "The crystal lies 7 meV per atom above another structure of this formula, a measured one (COD 7022086) in space group P2_1."]}, "run_times": {"this_property": ["r²SCAN+U single point, 11 runs (spin-polarised): from 19 s (36 atoms, 16 k-points) to 51 s (72 atoms, 12 k-points) on 16 vCPUs (AMD EPYC), summing to 5.3 min.", "r²SCAN+U single point (36 atoms, 16 k-points, spin-polarised): 36 s on 4 vCPUs (AMD EPYC).", "UppASD, classical Heisenberg Monte Carlo temperature scan with the model's ground state and spin waves (4 spins and 16 couplings per cell, supercells of some thousands of spins): 27 s on 16 vCPUs (AMD EPYC).", "Together these used 94 vCPU-minutes."]}}